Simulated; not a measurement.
{"formula": "LiCrV(P2O7)2", "space_group": "P1", "property": "relaxed structure and formation energy", "method": {"name": "r²SCAN+U (U = 1 eV on Cr and 1 eV on V)", "program": "dft", "known_error": "On oxides and halides with a U in our tests, it missed measured formation enthalpies by 0.03 eV per atom and volumes by 1% on average. Its competing phases and elements may have used any of our builds. Put on one zero, their energies agreed within 0.13 meV per atom in nine of ten, but about one magnetic run in fifty ended in another state."}, "notes": ["A learned potential took the relaxation's first steps, and DFT finished it. No distortion of lower symmetry was looked for, except any that an order of spins or orbitals brings, so the crystal may be unstable against one.", "The hull is built from a list of measured and predicted phases of these elements, in the same method. Most of those were relaxed by a learned potential and then loosely by DFT, which in a few left the potential's cell as it was.", "The energies of the metals with a U, and of O₂, F₂ and Cl₂, each have a shift that is fitted to measured formation enthalpies.", "A label such as P1 counts that element's sites, in the structure's order.", "The formation energy is relative to bcc Li, Cr's fitted energy, V's fitted energy, black P (measured enthalpies usually start from red P or else from white P, which lies higher) and O₂'s fitted energy.", "In our tests on oxides, the gap in r²SCAN with a U missed measured ones by 0.5 eV on average, and was about as often too wide as too narrow.", "r²SCAN+U can choose the wrong magnetic order, or give one to a crystal that really has none."], "caution": "Some of these results are doubtful; see the notes after them.", "values": {"formation_energy_eV_per_atom": -2.494, "energy_above_hull_meV_per_atom": 7, "band_gap_eV": 1.16, "gap_is_direct": false, "least_direct_gap_eV": 1.24, "density_g_per_cm3": 3.03, "volume_Å3_per_atom": 11.96, "magnetic_order": "ferromagnetic", "kind_of_order_is_decided_in_this_method": false, "net_moment_μB_per_formula_unit": 4.0, "dimensions_of_bonding": 3, "is_polar": true, "nearest_neighbours_Å": {"P–O": 1.49, "V–O": 1.85, "Li–O": 1.93, "Cr–O": 1.95}, "neighbours": {"Li": "5 O (4 at 1.93 to 2.11 and 1 at 2.70 Å) [1 more O at 3.03 Å]", "Cr": "6 O at 1.95 to 2.02 Å [CrO₆ octahedron, angles 80 to 98°]", "V": "6 O at 1.85 to 2.01 Å [VO₆ octahedron, angles 81 to 98°]", "P1, P2, P3 and P4": "4 O at 1.49 to 1.61 Å", "O1, O6, O9 and O12": "1 P at 1.51 to 1.54 Å and 1 V at 1.85 to 1.93 Å (P–O–V 132 to 143°)", "O2 and O13": "1 P at 1.53 Å, 1 Li at 1.97 to 2.11 Å and 1 V at 1.98 to 2.01 Å", "O3": "1 P at 1.52 Å, 1 Cr at 1.98 Å (P–O–Cr 129°) and 1 Li at 2.70 Å", "O4 and O7": "2 P at 1.59 to 1.61 Å (126 to 130° apart)", "O5, O10 and O11": "1 P at 1.49 to 1.50 Å and 1 Cr at 1.95 to 1.97 Å (P–O–Cr 135 to 148°)", "O8 and O14": "1 P at 1.52 Å, 1 Cr at 2.01 to 2.02 Å and 1 Li at 1.93 to 2.05 Å"}, "shortest_distances_of_other_pairs_Å": {"Li–P": 2.89, "Li–V": 2.99, "Li–Cr": 3.03}, "lowest_mixture_of_other_formulas": [{"formula": "LiCrP2O7", "space_group": "P2_1", "share_of_atoms": 0.524, "formation_energy_eV_per_atom": -2.537, "structure_is_from": "the Materials Project"}, {"formula": "VP2O7", "space_group": "P-1", "share_of_atoms": 0.476, "formation_energy_eV_per_atom": -2.462, "structure_is_from": "Alexandria"}], "energy_above_that_mixture_meV_per_atom": 7}, "structure": {"cell": {"a": 4.809, "b": 6.925, "c": 7.928, "alpha": 90.1, "beta": 90.53, "gamma": 107.9}, "sites": [["Li", "1a", -0.001, 0.0003, -0.0019], ["Cr", "1a", 0.6171, 0.5942, 0.8636], ["V", "1a", 0.0406, 0.0476, 0.3736], ["P", "1a", 0.0609, 0.4156, 0.0898], ["P", "1a", 0.2309, 0.8362, 0.6841], ["P", "1a", 0.4332, 0.8053, 0.1887], ["P", "1a", 0.6168, 0.2328, 0.5895], ["O", "1a", 0.0981, 0.8417, 0.5084], ["O", "1a", 0.216, 0.9276, 0.187], ["O", "1a", 0.2461, 0.3997, 0.9394], ["O", "1a", 0.2573, 0.5749, 0.2247], ["O", "1a", 0.4078, 0.693, 0.6881], ["O", "1a", 0.4245, 0.2235, 0.4336], ["O", "1a", 0.4442, 0.063, 0.7197], ["O", "1a", 0.5765, 0.8149, 0.0173], ["O", "1a", 0.6538, 0.868, 0.3311], ["O", "1a", 0.7066, 0.4263, 0.6871], ["O", "1a", 0.8005, 0.483, 0.0471], ["O", "1a", 0.8907, 0.1769, 0.538], ["O", "1a", 0.9738, 0.213, 0.1839], ["O", "1a", 1.0005, 0.8101, 0.8194]], "relaxed_in": "r²SCAN+U (U = 1 eV on Cr and 1 eV on V)", "before_relaxation": {"source": "a calculated one from the Alexandria database", "space_group": "P1", "cell": {"a": 4.884, "b": 6.983, "c": 8.099, "alpha": 90.05, "beta": 90.48, "gamma": 107.44}, "sites": [["Li", "1a", 0, 0, 0], ["Cr", "1a", 0.6172, 0.5939, 0.8638], ["V", "1a", 0.0403, 0.0477, 0.3731], ["P", "1a", 0.0678, 0.4171, 0.0899], ["P", "1a", 0.2259, 0.8366, 0.6843], ["P", "1a", 0.4368, 0.8049, 0.1882], ["P", "1a", 0.6087, 0.2308, 0.5901], ["O", "1a", 0.0986, 0.84, 0.5096], ["O", "1a", 0.2224, 0.9294, 0.1892], ["O", "1a", 0.2547, 0.3969, 0.9439], ["O", "1a", 0.261, 0.5756, 0.2236], ["O", "1a", 0.3998, 0.6916, 0.6919], ["O", "1a", 0.4156, 0.2258, 0.4376], ["O", "1a", 0.4372, 0.0623, 0.7193], ["O", "1a", 0.576, 0.8155, 0.0179], ["O", "1a", 0.6581, 0.8644, 0.3271], ["O", "1a", 0.7012, 0.423, 0.6868], ["O", "1a", 0.8123, 0.4864, 0.0443], ["O", "1a", 0.8766, 0.1722, 0.5365], ["O", "1a", 0.9777, 0.2156, 0.1838], ["O", "1a", 0.9955, 0.8132, 0.8166]]}}, "notes_on_the_results": {"notes": ["Through its 5 O, Li shares edges with 1 Cr, 1 V and 1 P, and corners with 1 Cr and 3 P. Through its 6 O, Cr shares an edge with 1 Li, and corners with 1 Li and 6 P. Through its 6 O, V shares an edge with 1 Li, and corners with 6 P. Through its 4 O, each P shares an edge with 0 to 1 Li, and corners with 0 to 2 Li, 1 to 2 Cr, 1 to 2 V and 1 P (P–O–P 126 to 130°).", "The magnetic order is undecided, since the lowest states are too close to rank with confidence.", "Occupations of the d shells' natural orbitals, out of 1 for each spin, with U = 1 eV on Cr and 1 eV on V: Cr, majority 0.98, 0.97 × 2, 0.27, 0.26 and minority 0.22, 0.21, 0.09, 0.08, 0.07; V, majority 0.99, 0.32, 0.30, 0.23, 0.21 and minority 0.28, 0.27, 0.17 × 2, 0.10.", "The electrons with a U may settle in several states, and this is the lowest that a search found in this cell.", "The band gap is indirect, from the zone-boundary point k = (−0.5, 0.5, 0.5) to the zone-boundary point k = (0, 0.5, 0). Both edges of the gap belong to the majority spin. The least direct gap within one spin lies at the zone-boundary point k = (0, 0, 0.5). Here k is in the reciprocal axes of the conventional cell."]}, "run_times": {"relaxation_and_ground_state": ["The learned potential PET-OMat, first guess at the structure, which DFT may not use (21 atoms): 10 s on 4 vCPUs (Intel Xeon).", "r²SCAN+U single point, 27 runs (spin-polarised): from 11 s (42 atoms, 24 k-points, light settings) to 5.5 min (84 atoms, 48 k-points) on 16 vCPUs, summing to 21 min.", "r²SCAN+U single point, 3 runs (21 atoms, light settings): from 32 s (24 k-points, spin-polarised) to 45 s (48 k-points) on 4 vCPUs (Intel Xeon), summing to 2.0 min.", "r²SCAN+U search for the lowest filling of the orbitals, 2 runs (21 atoms, 12 k-points, spin-polarised, light settings): 40 s to 2.8 min each on 4 vCPUs (Intel Xeon).", "r²SCAN+U relaxation (21 atoms, 48 k-points, spin-polarised, 9 steps): 62 s on 16 vCPUs (Intel Xeon).", "r²SCAN+U single point with band energies, 2 runs (21 atoms, 192 k-points, spin-polarised): 67 s (bands at 76 k-points) and 99 s (bands at 156 k-points) on 16 vCPUs (Intel Xeon).", "Together these used 7.1 vCPU-hours."]}}